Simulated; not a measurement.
{"formula": "Au5Zn2Ga2", "space_group": "C2/m", "property": "Bader charges", "method": {"name": "r²SCAN, with Bader's analysis of the density", "program": "our DFT code", "known_error": "In our tests on over 100 crystals, our DFT code's and VASP's mean charges of an element differed by 0.01 e in the median, and by about 0.3 e at most, in perchlorates, where our DFT code's match a calculation with all the electrons."}, "notes": ["Sites are numbered by element in the order of the structure's list, and are given only where an element's atoms differ by 0.05 e or more.", "A Bader charge is not an oxidation state: in a salt it's usually smaller, and in an alloy it also counts how the atoms share the space.", "Our own script averages the atoms' charges, and gives any maximum of the density on a bond between two like atoms of a non-metal or metalloid to those atoms.", "Electrons between the atoms, as in an electride, count as an atom's unless the density has a maximum there.", "The values leave out spin–orbit coupling."], "caution": "The crystal's structure or ground state is in some doubt; see the notes after the results.", "values": {"mean_charges_e": {"Au": -0.53, "Zn": 0.58, "Ga": 0.74}, "charges_of_unlike_sites_e": {"Au1": -0.58, "Au2": -0.51, "Au3": -0.53}, "mean_basin_volumes_Å3": {"Au": 21.7, "Zn": 13.5, "Ga": 13.7}}, "structure": {"cell": {"a": 13.57, "b": 3.555, "c": 6.77, "beta": 92.51}, "sites": [["Au", "2a", 0, 0, 0], ["Au", "4i", 0.1706, 0, 0.7813], ["Au", "4i", 0.3444, 0, 0.5647], ["Zn", "4i", 0.4766, 0, 0.2966], ["Ga", "4i", 0.1796, 0, 0.1647]], "relaxed_in": "r²SCAN", "starting_structure": "a calculated one from the Alexandria database"}, "ground_state": {"method": "r²SCAN", "program": "our DFT code", "energy_above_hull_meV_per_atom": 25, "magnetic_order": "none"}, "notes_on_the_results": {"notes": ["The remaining notes are on the crystal's structure and ground state.", "The crystal's relaxation moved far from the starting structure."]}, "run_times": {"this_property": ["Our DFT code, r²SCAN single point with Bader charges (9 atoms, 600 k-points): 14 s on 16 vCPUs (AMD EPYC)."]}}